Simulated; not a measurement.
{"formula": "SrAu10Bi", "space_group": "Pmmm", "property": "Bader charges", "method": {"name": "r²SCAN, with Bader's analysis of the density", "program": "our DFT code", "known_error": "In our tests on over 100 crystals, our DFT code's and VASP's mean charges of an element differed by 0.01 e in the median, and by about 0.3 e at most, in perchlorates, where our DFT code's match a calculation with all the electrons."}, "notes": ["Sites are numbered by element in the order of the structure's list, and are given only where an element's atoms differ by 0.05 e or more.", "A Bader charge is not an oxidation state: in a salt it's usually smaller, and in an alloy it also counts how the atoms share the space.", "Our own script averages the atoms' charges, and gives any maximum of the density on a bond between two like atoms of a non-metal or metalloid to those atoms.", "Electrons between the atoms, as in an electride, count as an atom's unless the density has a maximum there.", "The values leave out spin–orbit coupling."], "structure": {"cell": {"a": 4.593, "b": 5.645, "c": 9.743}, "sites": [["Sr", "1a", 0, 0, 0], ["Au", "1d", 0.5, 0, 0.5], ["Au", "1f", 0.5, 0.5, 0], ["Au", "2q", 0, 0, 0.3388], ["Au", "2r", 0, 0.5, 0.1746], ["Au", "4v", 0.5, 0.2467, 0.2464], ["Bi", "1g", 0, 0.5, 0.5]], "relaxed_in": "r²SCAN", "starting_structure": "a calculated one from the Alexandria database"}, "values": {"mean_charges_e": {"Sr": 1.52, "Au": -0.21, "Bi": 0.62}, "charges_of_unlike_sites_e": {"Au1": -0.13, "Au2": -0.24, "Au3": -0.21, "Au4": -0.27, "Au5": -0.2}, "mean_basin_volumes_Å3": {"Sr": 18.9, "Au": 20.6, "Bi": 27.4}}, "ground_state": {"method": "r²SCAN", "program": "our DFT code", "energy_above_hull_meV_per_atom": 30, "magnetic_order": "none"}, "notes_on_the_results": {"notes": ["The remaining notes are on the crystal's structure and ground state.", "Spin–orbit coupling takes the ground state's density of states at the Fermi level from 0.32 to 0.42 per eV per atom."]}, "run_times": {"this_property": ["Our DFT code, r²SCAN single point with Bader charges (12 atoms, 360 k-points): 17 s on 16 vCPUs (AMD EPYC)."]}}